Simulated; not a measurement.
{"formula": "RbLi2VS4", "space_group": "Ama2", "property": "refractive index and optical absorption", "method": {"name": "r²SCAN+rVV10 by independent particles, moved to HSE06's gap, without excitons, local fields, phonons or spin–orbit coupling", "program": "dft", "known_error": "In our tests on 54 crystals with direct gaps over 1.2 eV, it missed the refractive index measured below the gap by 3% on average, while Abbe numbers were about a quarter too high, and absorption near the edge was often only half the measured."}, "notes": ["The onsets share the error of HSE06's gap. We have no test on such crystals, and in our tests on other compounds of early transition metals HSE06 was usually wider than the measured gap, mostly an edge of absorption, by 0.4 to 1.0 eV.", "Coordinates of k are in the reciprocal axes of the conventional cell.", "The remaining notes are on the crystal's structure and ground state.", "The gap in r²SCAN+rVV10 is typically 20 to 30% too narrow, by our tests."], "values": {"refractive_index_at_long_wavelengths": 2.15, "electronic_permittivity": 4.64, "refractive_index_at_589_nm": 2.34, "refractive_index_at_589_nm_by_polarisation": {"along a": 2.31, "along b": 2.32, "along c": 2.39}, "birefringence_at_long_wavelengths": 0.042, "birefringence_at_589_nm": 0.085, "abbe_number": null, "onset_of_direct_absorption_at_1_per_μm_eV": 2.7, "onset_above_band_gap_eV": 0.2, "onset_of_direct_absorption_at_10_per_μm_eV": 3.03, "direct_absorption_at_589_nm_per_μm": 0, "efficiency_of_an_ideal_solar_cell_0.5_μm_thick_by_direct_absorption_percent": 8.2}, "structure": {"cell": {"a": 7.409, "b": 18.447, "c": 5.765}, "sites": [["Rb", "4b", 0.25, 0.183, 0], ["Li", "4a", 0, 0, 0.3112], ["Li", "4b", 0.25, 0.3932, 0.248], ["V", "4b", 0.25, 0.3806, 0.7486], ["S", "4b", 0.25, 0.2923, 0.5142], ["S", "4b", 0.25, 0.481, 0.5522], ["S", "8c", 0.0144, 0.3784, 0.9663]], "relaxed_in": "r²SCAN+rVV10", "starting_structure": "a guess, made by putting other elements into another crystal's structure, and relaxing or resizing it with learned potentials"}, "ground_state": {"method": "r²SCAN+rVV10", "program": "dft", "energy_above_hull_meV_per_atom": 4, "magnetic_order": "none"}, "notes_on_the_results": {"notes": ["Every transition is moved up by 0.79 eV, which makes the least direct gap 2.54 eV, as in HSE06. The band gap in HSE06 is 2.50 eV, and without phonons nothing is absorbed between the two.", "The transition across r²SCAN+rVV10's least direct gap, at the zone-boundary point k = (0, 1, 0), is forbidden or nearly so: its Kane energy 2|p|²/m is under 0.01 eV. The first transition at that point whose mean Kane energy is 1 eV or more lies 2.53 eV higher.", "Some polarisation reaches 1 per μm at 2.68 eV, and at 2.94 eV all of them do, a spread of 0.26 eV. By axis, it is first reached at 2.94 eV along a, 2.91 eV along b and 2.68 eV along c.", "Up to 10 eV, the mean ε₂, smoothed by 0.1 eV, has peaks of 4.9 at 3.5 eV, 5.4 at 4.2 eV, 6.3 at 5.8 eV and 4.0 at 9.2 eV.", "The mean index rises by 0.2205 from 656 to 486 nm, for an Abbe number of 6.1, which doesn't count, since the crystal absorbs at or near those wavelengths.", "Sunlight (AM1.5G) offers 6.2 mA/cm² above the band gap of 2.50 eV, of which a film 500 nm thick on a mirror, with no reflection at its front, absorbs 4.1. With only the radiative loss of a perfect absorber with that gap, a film's efficiency would be 8.2%."]}, "run_times": {"this_property": ["HSE06 single point with band energies (16 atoms, 36 k-points, bands at 3 k-points): 15 s on 16 vCPUs (AMD EPYC).", "r²SCAN+rVV10 single point with independent-particle optics (16 atoms, 48 k-points, 135 bands, k·p interpolation between the k-points): 2.2 min on 4 vCPUs (Intel Xeon).", "r²SCAN+rVV10 single point with independent-particle optics (16 atoms, 48 k-points, 1 k-point for the optics, 38 empty bands): 88 s on 4 vCPUs (Intel Xeon).", "Together these used 19 vCPU-minutes."]}}